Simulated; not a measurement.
{"formula": "CuCo(PO4)2", "space_group": "P2_1/m", "property": "orbital make-up of the electronic states", "method": {"name": "r²SCAN+U (U = 3 eV on Cu and 2.3 eV on Co), with Löwdin's projections of the states", "program": "our DFT code", "known_error": "In our tests on eleven compounds of Cr to Ni, VASP's U, which acts on other orbitals than our DFT code's, gave the d states 1 to 9 points more of the valence edge, in one made the lowest empty state another band's, and moved the d states' centre up by up to 0.4 eV and the anion's p down by up to 0.6 in the five where those were compared, while another choice of orbitals often changes a share by 10 to 60% of itself."}, "notes": ["Our DFT code projects the states on free atoms' orbitals, made orthogonal by Löwdin's method, and our own script averages over energy, so counts and shares are approximate.", "A shell's centre is the mean energy of the middle 80% of its filled states, over all its element's atoms, and its marks are the means around their 10% and 90% points. Its count includes its share of the bonds, so a formally empty shell has one too.", "What a shell has below the lowest energy that is counted, as in the 2s bands of N, O and F, is left out, so its count can be short.", "Energies are from the valence-band top, and states are counted down to −12 eV. A shell may have gaps between its marks, so its centre is a mean and needn't be a level. Weight in a distant band can pull a mark far out, and the centre too.", "The U lowers the filled states of the shell that it acts on and raises the empty ones, so these figures depend on its size.", "The shares of the highest filled and the lowest empty state are means over any states that are degenerate with them. Those within 0.3 eV can differ, since a flatter band nearby can outweigh that state.", "The rest of the states lies in shells that aren't named, such as most elements' outer s, or in no orbital, as between the atoms. Most metals' empty p shells aren't projected on, so their neighbours' counts and shares take in part of that weight.", "The remaining notes are on the crystal's structure and ground state.", "In our tests on oxides, the gap in r²SCAN with a U missed measured ones by 0.5 eV on average, and was about as often too wide as too narrow.", "r²SCAN+U can choose the wrong magnetic order, or give one to a crystal that really has none."], "caution": "The crystal's structure or ground state is in some doubt; see the notes after the results.", "values": {"filled_shells": {"Cu 3d": {"electrons_per_atom": 9.1, "centre_eV": -3.91, "lower_mark_eV": -6.3, "upper_mark_eV": -1.8}, "Co 3d": {"electrons_per_atom": 6.8, "centre_eV": -4.66, "lower_mark_eV": -7.2, "upper_mark_eV": -1.2}, "P 3p": {"electrons_per_atom": 1.0, "centre_eV": -5.13, "lower_mark_eV": -6.9, "upper_mark_eV": -2.4}, "O 2p": {"electrons_per_atom": 5.0, "centre_eV": -3.06, "lower_mark_eV": -6.9, "upper_mark_eV": -0.6}}, "shares_within_0.3_eV_of_the_valence_band_top_percent": {"O 2p": 91, "Co 3d": 6, "Cu 3d": 2, "the rest": 2}, "shares_within_0.3_eV_of_the_conduction_band_bottom_percent": {"O 2p": 50, "Cu 3d": 38, "Co 3d": 3, "P 3p": 2, "the rest": 7}, "shares_of_the_highest_filled_state_percent": {"O 2p": 96, "Cu 3d": 2, "Co 3d": 1, "the rest": 1}, "shares_of_the_lowest_empty_state_percent": {"O 2p": 46, "Cu 3d": 40, "Co 3d": 3, "P 3p": 2, "the rest": 8}}, "structure": {"cell": {"a": 4.887, "b": 5.86, "c": 10.012, "beta": 95.73}, "sites": [["Cu", "2e", 0.1437, 0.25, 0.1928], ["Co", "2e", 0.4409, 0.25, 0.7057], ["P", "2e", 0.6062, 0.25, 0.4006], ["P", "2e", 0.9515, 0.25, 0.8919], ["O", "2e", 0.2513, 0.25, 0.8732], ["O", "2e", 0.2891, 0.25, 0.366], ["O", "2e", 0.6565, 0.25, 0.5522], ["O", "2e", 0.9035, 0.25, 0.0413], ["O", "4f", 0.2255, 0.5557, 0.1814], ["O", "4f", 0.2712, 0.537, 0.6623]], "relaxed_in": "r²SCAN+U (U = 3 eV on Cu and 2.3 eV on Co)", "starting_structure": "a calculated one from the Alexandria database"}, "ground_state": {"method": "r²SCAN+U", "program": "our DFT code", "energy_above_hull_meV_per_atom": 105, "magnetic_order": "antiferromagnetic", "kind_of_order_is_decided_in_this_method": false}, "notes_on_the_results": {"notes": ["The remaining notes are on the crystal's structure and ground state.", "The electrons with a U may settle in several states, and this is the lowest that a search found in this cell."]}, "run_times": {"this_property": ["Our DFT code, r²SCAN+U single point with density of states (48 atoms, 48 k-points, 384-point k-mesh for the density of states, spin-polarised): 4.4 min on 16 vCPUs (AMD EPYC)."]}}